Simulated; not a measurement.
{"formula": "Lu5GaS9", "space_group": "P-1", "property": "refractive index and optical absorption", "method": {"name": "r²SCAN by independent particles, moved to HSE06's gap, without excitons, local fields, phonons or spin–orbit coupling", "program": "dft", "known_error": "In our tests on 54 crystals with direct gaps over 1.2 eV, it missed the refractive index measured below the gap by 3% on average, while Abbe numbers were about a quarter too high, and absorption near the edge was often only half the measured."}, "notes": ["The onsets share the error of HSE06's gap. In our tests on 150 semiconductors to which it gave 1 to 4 eV, HSE06 missed the measured gap by 0.3 eV on average, and was up to about 1 eV too narrow in ionic ones.", "The remaining notes are on the crystal's structure and ground state.", "The gap in r²SCAN is typically 20 to 30% too narrow, by our tests."], "values": {"refractive_index_at_long_wavelengths": 2.36, "electronic_permittivity": 5.58, "refractive_index_at_589_nm": 2.49, "refractive_index_at_589_nm_by_polarisation": {"at 27° from b": 2.47, "at 22° from c": 2.49, "at 24° from a": 2.51}, "birefringence_at_long_wavelengths": 0.033, "birefringence_at_589_nm": 0.039, "abbe_number": 14, "onset_of_direct_absorption_at_1_per_μm_eV": 3.33, "onset_above_band_gap_eV": 0.58, "onset_of_direct_absorption_at_10_per_μm_eV": 3.82, "direct_absorption_at_589_nm_per_μm": 0, "efficiency_of_an_ideal_solar_cell_0.5_μm_thick_by_direct_absorption_percent": 2.0}, "structure": {"cell": {"a": 7.745, "b": 10.045, "c": 10.147, "alpha": 106.29, "beta": 100.27, "gamma": 101.86}, "sites": [["Lu", "2i", 0.0358, 0.1891, 0.4565], ["Lu", "2i", 0.1375, 0.8537, 0.2227], ["Lu", "2i", 0.2486, 0.4896, 0.0101], ["Lu", "2i", 0.3097, 0.8218, 0.8782], ["Lu", "2i", 0.361, 0.1575, 0.7668], ["Ga", "2i", 0.3772, 0.5978, 0.4747], ["S", "2i", 0.0484, 0.6678, 0.9572], ["S", "2i", 0.0869, 0.9819, 0.8147], ["S", "2i", 0.1396, 0.3217, 0.7359], ["S", "2i", 0.1884, 0.6634, 0.6097], ["S", "2i", 0.2324, 0.0038, 0.4942], ["S", "2i", 0.3258, 0.3508, 0.3996], ["S", "2i", 0.3493, 0.6766, 0.2794], ["S", "2i", 0.418, 0.9923, 0.1545], ["S", "2i", 0.4801, 0.3338, 0.0393]], "relaxed_in": "r²SCAN", "starting_structure": "a measured one from the Crystallography Open Database"}, "ground_state": {"method": "r²SCAN", "program": "dft", "energy_above_hull_meV_per_atom": 0, "magnetic_order": "none"}, "notes_on_the_results": {"notes": ["Every transition is moved up by 0.61 eV, which makes the least direct gap 2.81 eV, as in HSE06. The band gap in HSE06 is 2.75 eV, and without phonons nothing is absorbed between the two.", "The transition across r²SCAN's least direct gap, at Γ, is forbidden or nearly so: its Kane energy 2|p|²/m is under 0.01 eV. The first transition at that point whose mean Kane energy is 1 eV or more lies 0.78 eV higher.", "Direct absorption that is under 1 per μm, but can still matter in a thick piece, begins at the least direct gap of 2.81 eV.", "Some polarisation reaches 1 per μm at 3.29 eV, and at 3.41 eV all of them do, a spread of 0.12 eV. The first polarisation lies at 43° from c and the last at 53° from a, 83° apart.", "Up to 10 eV, the mean ε₂, smoothed by 0.1 eV, has peaks of 6.9 at 4.7 eV and 7.4 at 7.2 eV.", "Sunlight (AM1.5G) offers 3.5 mA/cm² above the band gap of 2.75 eV, of which a film 500 nm thick on a mirror, with no reflection at its front, absorbs 0.9 by direct transitions. With only the radiative loss of a perfect absorber with that gap, a film's efficiency would be 2.0%."]}, "run_times": {"this_property": ["HSE06 single point with band energies (30 atoms, 12 k-points, bands at 4 k-points): 46 s on 32 vCPUs (AMD EPYC).", "r²SCAN single point with independent-particle optics (30 atoms, 36 k-points, 182 empty bands, k·p interpolation between the k-points): 22 min on 16 vCPUs (AMD EPYC).", "r²SCAN single point with independent-particle optics (30 atoms, 36 k-points, 1 k-point for the optics, 101 empty bands): 4.1 min on 4 vCPUs (Intel Xeon 6975P-C).", "Together these used 6.5 vCPU-hours."]}}